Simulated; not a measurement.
{"formula": "Sr2MnSnCl8", "space_group": "P2/m", "property": "relaxed structure and formation energy", "method": {"name": "r²SCAN+U+rVV10 (U = 1.7 eV on Mn)", "program": "dft", "known_error": "On oxides and halides with a U in our tests, it missed measured formation enthalpies by 0.03 eV per atom and volumes by 2% on average. Its competing phases and elements may have used any of our builds. Put on one zero, their energies agreed within 0.13 meV per atom in nine of ten, but about one magnetic run in fifty ended in another state."}, "notes": ["A learned potential took the relaxation's first steps, and DFT finished it. No distortion of lower symmetry was looked for, except any that an order of spins or orbitals brings, so the crystal may be unstable against one.", "The values with spin–orbit coupling rest on a further run, with no atom moved and the spins started along c. All the others leave it out.", "The hull is built from a list of measured and predicted phases of these elements, in the same method. Most of those were relaxed by a learned potential and then loosely by DFT, which in a few left the potential's cell as it was.", "The energies of the metals with a U, and of O₂, F₂ and Cl₂, each have a shift that is fitted to measured formation enthalpies.", "A label such as Cl1 counts that element's sites, in the structure's order.", "Our list of phases has no other structure of this formula, so none was compared.", "Its gap is called direct or indirect in the zone of the magnetic cell, which is twice as large as the crystal's primitive cell and folds its bands.", "In our tests on five chlorides and bromides, the gap in r²SCAN with a U was up to 1.5 eV too narrow.", "r²SCAN+U+rVV10 can choose the wrong magnetic order, or give one to a crystal that really has none."], "caution": "Some of these results are doubtful; see the notes after them.", "structure": {"cell": {"a": 6.28, "b": 8.485, "c": 6.475, "beta": 90.43}, "sites": [["Sr", "2i", 0, 0.2407, 0], ["Mn", "1g", 0.5, 0, 0.5], ["Sn", "1h", 0.5, 0.5, 0.5], ["Cl", "2m", 0.2661, 0, 0.1753], ["Cl", "2n", 0.25, 0.5, 0.1429], ["Cl", "4o", 0.2721, 0.2266, 0.6419]], "relaxed_in": "r²SCAN+U+rVV10 (U = 1.7 eV on Mn)", "before_relaxation": {"source": "a calculated one from the Alexandria database", "space_group": "P2/m", "cell": {"a": 6.421, "b": 8.582, "c": 6.62, "beta": 90.12}, "sites": [["Sr", "2i", 0, 0.2398, 0], ["Mn", "1g", 0.5, 0, 0.5], ["Sn", "1h", 0.5, 0.5, 0.5], ["Cl", "2m", 0.245, 0, 0.1948], ["Cl", "2n", 0.2293, 0.5, 0.1635], ["Cl", "4o", 0.2917, 0.2245, 0.6585]]}}, "values": {"formation_energy_eV_per_atom": -2.048, "energy_above_hull_meV_per_atom": 78, "band_gap_eV": 3.44, "gap_is_direct": false, "least_direct_gap_eV": 3.51, "density_g_per_cm3": 3.04, "volume_Å3_per_atom": 28.75, "magnetic_order": "antiferromagnetic", "kind_of_order_is_decided_in_this_method": false, "net_moment_μB_per_formula_unit": 0.0, "formation_energy_with_spin_orbit_eV_per_atom": -2.044, "band_gap_with_spin_orbit_eV": 3.39, "dimensions_of_bonding": 3, "is_polar": false, "nearest_neighbours_Å": {"Mn–Cl": 2.56, "Sn–Cl": 2.78, "Sr–Cl": 2.85}, "neighbours": {"Sr": "6 Cl (2 at 2.85, 2 at 2.87 and 2 at 2.89 Å) [SrCl₆ octahedron, angles 79 to 96°]", "Mn": "6 Cl (2 at 2.56 and 4 at 2.57 Å) [MnCl₆ octahedron, angles 83 to 97°]", "Sn": "6 Cl (2 at 2.78 and 4 at 2.88 Å) [SnCl₆ octahedron, angles 73 to 107°]", "Cl1": "1 Mn at 2.56 Å and 2 Sr at 2.87 Å", "Cl2": "1 Sn at 2.78 Å and 2 Sr at 2.85 Å", "Cl3": "1 Mn at 2.57 Å, 1 Sn at 2.88 Å and 1 Sr at 2.89 Å"}, "lowest_mixture_of_other_formulas": [{"formula": "SrSn2Cl6", "space_group": "Cc", "share_of_atoms": 0.375, "formation_energy_eV_per_atom": -1.72, "structure_is_from": "our own calculations"}, {"formula": "SrCl2", "space_group": "Pnma", "share_of_atoms": 0.375, "formation_energy_eV_per_atom": -2.857, "structure_is_by_analogy": true}, {"formula": "MnCl2", "space_group": "R-3m", "share_of_atoms": 0.25, "formation_energy_eV_per_atom": -1.635, "structure_is_from": "the Materials Project"}], "energy_above_that_mixture_meV_per_atom": 78}, "notes_on_the_results": {"notes": ["The lowest orders that were compared lie within 1 meV per magnetic atom of each other, so in this method the crystal would order only below about 10 K, if at all, unless other pairs of spins couple more strongly.", "Through its 6 Cl, Sr shares edges with 2 Sr, and corners with 4 Mn and 4 Sn. Through its 6 Cl, Mn shares edges with 2 Sn, and corners with 8 Sr. Through its 6 Cl, Sn shares edges with 2 Mn, and corners with 8 Sr.", "The formation energy is relative to fcc Sr (ferromagnetic in r²SCAN+rVV10, unlike the real metal; the moments lower that metal by about 8 meV per Sr atom), Mn's fitted energy, grey Sn and Cl₂'s fitted energy.", "The SrCl₂ in the mixture lies 9 meV per atom below a measured form, which is in space group Fm-3m (COD 1541509).", "The magnetic order is undecided, since the lowest states are too close to rank with confidence.", "Occupations of the d shells' natural orbitals, out of 1 for each spin, with U = 1.7 eV on Mn: Mn, majority 1.00 × 3, 0.99 × 2 and minority 0.09, 0.08, 0.02 × 3."]}, "run_times": {"relaxation_and_ground_state": ["The learned potential PET-OMat, first guess at the structure, which DFT may not use (12 atoms): 11 s on 4 vCPUs (AMD EPYC).", "r²SCAN+U+rVV10 single point, 5 runs (12 atoms, spin-polarised): from 21 s (36 k-points, light settings) to 24 s (32 k-points, light settings) on 4 vCPUs (Intel Xeon), summing to 1.8 min.", "r²SCAN+U+rVV10 single point, 9 runs (spin-polarised): from 8 s (24 atoms, 16 k-points, light settings) to 31 s (24 atoms, 54 k-points) on 16 vCPUs, summing to 2.1 min.", "r²SCAN+U+rVV10 relaxation (12 atoms, 36 k-points, spin-polarised, 6 steps): 20 s on 16 vCPUs (Intel Xeon).", "r²SCAN+U+rVV10 single point with band energies, 3 runs (24 atoms, spin-polarised): from 22 s (12 k-points, bands at 9 k-points) to 73 s (54 k-points, bands at 40 k-points) on 16 vCPUs (Intel Xeon), summing to 2.3 min.", "r²SCAN+U+rVV10+SOC single point with band energies (24 atoms, 12 k-points, bands at 9 k-points): 54 s on 16 vCPUs (Intel Xeon).", "Together these used 98 vCPU-minutes."]}}